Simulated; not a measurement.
{"formula": "FeNiRhIr", "space_group": "Pmm2", "property": "orbital make-up of the electronic states", "method": {"name": "r²SCAN, with Löwdin's projections of the states", "program": "our DFT code", "known_error": "In our tests on 61 crystals, our DFT code and VASP agreed within 0.05 eV on a centre and 1 point on a share nine times in ten, but another choice of orbitals often changes a share by 10 to 60% of itself, and typically moves a centre by 0.1 eV, or by 0.3 for an early metal's d and 0.7 for a metal's p."}, "notes": ["Our DFT code projects the states on free atoms' orbitals, made orthogonal by Löwdin's method, and our own script averages over energy, so counts and shares are approximate.", "A shell's centre is the mean energy of the middle 80% of its filled states, over all its element's atoms, and its marks are the means around their 10% and 90% points. Its count includes its share of the bonds, so a formally empty shell has one too.", "Energies are from the Fermi level, and states are counted down to −12 eV. A shell may have gaps between its marks, so its centre is a mean and needn't be a level. Weight in a distant band can pull a mark far out, and the centre too.", "Densities of states are of both spins, and are converged to about 5%, except beside narrow peaks and in dips. Those at the Fermi level are averaged over about 0.1 eV, so beside a steep edge they take in its tail.", "The rest of the states lies in shells that aren't named, such as most elements' outer s, or in no orbital, as between the atoms. Most metals' empty p shells aren't projected on, so their neighbours' counts and shares take in part of that weight.", "These states are calculated without spin–orbit coupling, which would split Ir 5d.", "The remaining notes are on the crystal's structure and ground state.", "r²SCAN puts the magnetic metals Cr, Fe and Co too low in energy beside many of their compounds, so one that has been made can seem unstable, most of all where that element is among its competing phases.", "r²SCAN can give a metal moments that are too large, or that the real one lacks, and can choose the wrong order."], "structure": {"cell": {"a": 2.728, "b": 3.462, "c": 5.408}, "sites": [["Fe", "1a", 0, 0, 0], ["Ni", "1a", 0, 0, 0.4968], ["Rh", "1d", 0.5, 0.5, 0.7455], ["Ir", "1d", 0.5, 0.5, 0.2504]], "relaxed_in": "r²SCAN", "starting_structure": "a calculated one from the Alexandria database"}, "values": {"filled_shells": {"Fe 3d": {"electrons_per_atom": 6.5, "centre_eV": -3.58, "lower_mark_eV": -5.5, "upper_mark_eV": -1.1}, "Ni 3d": {"electrons_per_atom": 8.7, "centre_eV": -2.24, "lower_mark_eV": -4.5, "upper_mark_eV": -0.7}, "Rh 4d": {"electrons_per_atom": 8.3, "centre_eV": -2.87, "lower_mark_eV": -5.3, "upper_mark_eV": -0.7}, "Ir 5d": {"electrons_per_atom": 8.0, "centre_eV": -3.42, "lower_mark_eV": -5.8, "upper_mark_eV": -0.8}}, "states_at_the_fermi_level_per_eV_per_atom": 0.67, "mean_states_per_eV_per_atom_in_ranges_from_the_fermi_level": {"−1.5 to 0 eV": 1.38, "−0.3 to 0 eV": 0.92, "0 to 0.3 eV": 0.63, "0 to 1.5 eV": 0.99}, "shares_at_the_fermi_level_percent": {"Ni 3d": 27, "Rh 4d": 26, "Ir 5d": 23, "Fe 3d": 12, "the rest": 12}, "states_at_the_fermi_level_per_eV_per_atom_of_its_element": {"Fe 3d": 0.33, "Ni 3d": 0.73, "Rh 4d": 0.69, "Ir 5d": 0.62}}, "ground_state": {"method": "r²SCAN", "program": "our DFT code", "energy_above_hull_meV_per_atom": 54, "magnetic_order": "antiferromagnetic"}, "notes_on_the_results": {"notes": ["Within 1.5 eV of the Fermi level the density of states, per eV and atom and averaged over about 0.1 eV, is highest (1.76) at −1.45 eV. Within 1.5 eV of the Fermi level it is lowest (0.61) at +0.95 eV."]}, "run_times": {"this_property": ["Our DFT code, r²SCAN single point with density of states (8 atoms, 490 k-points, 2,736-point k-mesh for the density of states, spin-polarised): 62 s on 16 vCPUs (AMD EPYC)."]}}